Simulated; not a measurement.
{"formula": "Mg3Ni2In4", "space_group": "C2/m", "property": "optical response and colour of a metal", "method": {"name": "r²SCAN", "program": "dft", "known_error": "In our tests on 21 metals, its reflectance near 633 nm missed the measured one by 4 percentage points in the median, but by 19 to 28 in copper, TiN and AuAl₂, and in an earlier test by 38 in VN."}, "notes": ["The spectrum is that of independent particles, without local fields or spin–orbit coupling. The free electrons' damping isn't calculated, but taken as 0.1 eV. The transitions between bands are smeared by 0.1 eV, and their lifetimes, which would smooth peaks and dips, are left out.", "A reflectance is a flat surface's at normal incidence, and the colour is that of its mirror reflection in daylight. They and ε are means over polarisations. The film is free-standing and has that mean ε, and the sunlight is AM1.5G. The sphere is far smaller than the wavelength, and a value for a range is a mean over photon energy. The dip is the lowest clear local minimum from 390 to 750 nm, and its place is only rough.", "The lowest plasmon is taken as the first energy at which ε₁ rises through zero with an ε₂ under 2, or under 5 if that zero is sharp. The strongest peak of energy loss can lie far higher. Over 8 eV ε₁ often grazes zero, so the plasmon can be many eV wide, and another zero could have counted. Its energy hasn't been tested against measurement."], "values": {"unscreened_plasma_energy_of_free_electrons_eV": 5.38, "least_unscreened_plasma_energy_over_polarisations_eV": 4.96, "polarisation_of_plasmon_and_onset": "in the direction in which the crystal conducts best", "lowest_plasmon_eV": 11.63, "interband_onset_eV": null, "reflectance_percent": {"450 nm": 66, "550 nm": 66, "633 nm": 68, "650 nm": 69}, "permittivity_at_633_nm": {"ε1": -13, "ε2": 24}, "dip_in_reflectance": {"wavelength_nm": 510, "reflectance_percent": 65}, "interband_ε2": {"0.5 eV": 94, "0.75 eV": 55, "1 eV": 42, "1.25 eV": 34, "1.5 eV": 32, "2 eV": 23, "3 eV": 14, "5 eV": 3.6}, "plasmonic_quality_−ε1/ε2_at_633_nm": 0.54, "colour_CIELAB": {"L*": 85, "a*": 1, "b*": 0, "C*": 1}, "sunlight_absorbed_by_an_opaque_piece_percent": 30, "daylight_through_a_10_nm_film_percent": 18, "width_of_hyperbolic_range_eV": 0.0, "absorption_of_a_small_sphere_in_water_um2_per_um3": {"400 to 700 nm": 12, "700 to 1350 nm": 3.7}, "mean_interband_ε2_from_800_to_2500_nm": 47}, "structure": {"cell": {"a": 10.382, "b": 4.264, "c": 8.136, "beta": 89.76}, "sites": [["Mg", "2a", 0, 0, 0], ["Mg", "4i", 0.383, 0, 0.2987], ["Ni", "4i", 0.2611, 0, 0.5869], ["In", "4i", 0.0924, 0, 0.3577], ["In", "4i", 0.3095, 0, 0.8956]], "relaxed_in": "r²SCAN", "starting_structure": "a calculated one from the Alexandria database"}, "ground_state": {"method": "r²SCAN", "program": "dft", "energy_above_hull_meV_per_atom": 77, "magnetic_order": "none"}, "notes_on_the_results": {"notes": ["The free electrons' plasma energy is 5.38 eV (5.7 at 40° from a, 5.5 along b and 5.0 at 40° from c). The plasmon is given for light polarised in the direction in which the crystal conducts best. With the transitions between bands, the lowest plasmon lies at 11.63 eV, where that polarisation's ε₁ rises through zero and ε₂, with the free electrons' part, is 0.43.", "For light polarised in the direction in which the crystal conducts best, the ε₂ of the transitions between bands is already over 1 at 0.3 eV, the lowest energy that is looked at, so no onset is given. A clear window, in which it stays under 1 just above the plasmon, is looked for only where the plasmon lies under 5 eV.", "At 633 nm, depending on the polarisation, the reflectance runs from 63 to 73%, a contrast of 10 points.", "The absorption of a small sphere of it in water has no strong, clear peak between 0.5 and 5 eV, but rises to 108 μm² per μm³ by 5 eV. The sphere's plasmon needs ε₁ near −3.5 and a small ε₂."]}, "run_times": {"this_property": ["r²SCAN single point with independent-particle optics (9 atoms, 360 k-points, 123 bands, k·p interpolation between the k-points): 3.2 min on 4 vCPUs (AMD EPYC)."]}}